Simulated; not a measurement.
{"formula": "Rb2VS3", "space_group": "Cmcm", "property": "relaxed structure and formation energy", "method": {"name": "r²SCAN+rVV10", "program": "dft"}, "notes": ["A learned potential took the relaxation's first steps, and DFT finished it. No distortion of lower symmetry was looked for, except any that an order of spins or orbitals brings, so the crystal may be unstable against one.", "The hull is built from a list of measured and predicted phases of these elements, in the same method. Most of those were relaxed by a learned potential and then loosely by DFT, which in a few left the potential's cell as it was.", "In our tests the cohesive energies of 22 transition metals missed by 0.4 eV per atom on average, and a compound carries its elements' errors in proportion.", "A label such as S1 counts that element's sites, in the structure's order.", "The formation energy is relative to bcc Rb, bcc V and orthorhombic S₈.", "Without a U, the gap in r²SCAN+rVV10 of a compound with moments on an open d shell can be several times too narrow.", "r²SCAN+rVV10 can choose the wrong magnetic order, or give one to a crystal that really has none."], "caution": "Some of these results are doubtful; see the notes after them.", "values": {"formation_energy_eV_per_atom": -1.371, "energy_above_hull_meV_per_atom": 27, "cohesive_energy_eV_per_atom": 4.01, "band_gap_eV": 0.98, "gap_is_direct": false, "least_direct_gap_eV": 1.0, "density_g_per_cm3": 3.23, "volume_Å3_per_atom": 27.21, "magnetic_order": "ferromagnetic", "kind_of_order_is_decided_in_this_method": false, "net_moment_μB_per_formula_unit": 1.0, "dimensions_of_bonding": 3, "is_polar": false, "nearest_neighbours_Å": {"V–S": 2.16, "Rb–S": 3.29}, "neighbours": {"Rb": "7 S at 3.29 to 3.71 Å and 1 Rb at 3.67 Å [1 more S at 4.27 Å]", "V": "5 S (1 at 2.16 and 4 at 2.35 Å) [VS₅ square pyramid]", "S1": "1 V at 2.16 Å and 6 Rb (2 at 3.40 and 4 at 3.71 Å)", "S2": "2 V at 2.35 Å (99° apart) and 4 Rb (2 at 3.29 and 2 at 3.32 Å)"}, "shortest_distances_of_other_pairs_Å": {"V–V": 3.56}, "lowest_mixture_of_other_formulas": [{"formula": "Rb3VS4", "space_group": "Pnma", "share_of_atoms": 0.889, "formation_energy_eV_per_atom": -1.405, "structure_is_from": "the Materials Project"}, {"formula": "VS", "space_group": "P6_3/mmc", "share_of_atoms": 0.111, "formation_energy_eV_per_atom": -1.338, "structure_is_from": "the Materials Project"}], "energy_above_that_mixture_meV_per_atom": 27}, "structure": {"cell": {"a": 11.677, "b": 8.681, "c": 6.443}, "sites": [["Rb", "8g", 0.157, 0.1673, 0.25], ["V", "4c", 0, 0.5878, 0.25], ["S", "4c", 0, 0.837, 0.25], ["S", "8e", 0.3691, 0, 0]], "relaxed_in": "r²SCAN+rVV10", "before_relaxation": {"source": "a calculated one from the Alexandria database", "space_group": "Cmcm", "cell": {"a": 12.033, "b": 8.769, "c": 6.505}, "sites": [["Rb", "8g", 0.1591, 0.1659, 0.25], ["V", "4c", 0, 0.5879, 0.25], ["S", "4c", 0, 0.8362, 0.25], ["S", "8e", 0.373, 0, 0]]}}, "notes_on_the_results": {"notes": ["Through its 5 S, V shares edges with 2 V. That count leaves out Rb.", "Another structure of this formula, one built by analogy with a form of Rb₂VSe₃, in space group P-1, lies 24 meV per atom below the crystal. That structure has a formation energy of −1.394 eV per atom and 29.4 Å³ per atom, and is listed with 12 atoms in its primitive cell. On its own mesh of k-points, that structure's gap is 0.9 eV in r²SCAN+rVV10 (a full calculation, which looks between those k-points, may find it up to 1 eV narrower, or closed).", "The relaxed crystal is itself among the listed phases, one from Alexandria.", "The magnetic order is undecided, since the lowest states are too close to rank with confidence.", "The band gap is indirect, from the zone-boundary point k = (0, 0, 0.5) to the zone-boundary point k = (1, 0, 0). Both edges of the gap belong to the majority spin. The least direct gap within one spin lies at the zone-boundary point k = (1, 0, 0). Here k is in the reciprocal axes of the conventional cell."], "on_the_method": {"known_error": "On compounds with a large volume per atom in our tests, it missed measured formation enthalpies by 0.06 eV per atom and volumes by 1.7% on average. Its competing phases and elements may have used any of our builds. Put on one zero, their energies agreed within 0.13 meV per atom in nine of ten, but about one magnetic run in fifty ended in another state."}}, "run_times": {"relaxation_and_ground_state": ["The learned potential PET-OMat, first guess at the structure, which DFT may not use (12 atoms): 13 s on 4 vCPUs (AMD EPYC).", "r²SCAN+rVV10 single point, 8 runs (12 atoms): from 9 s (36 k-points, light settings) to 27 s (36 k-points, spin-polarised) on 4 vCPUs (Intel Xeon), summing to 2.4 min.", "r²SCAN+rVV10 single point, 11 runs (spin-polarised): from 5 s (24 atoms, 18 k-points, light settings) to 39 s (24 atoms, 96 k-points) on 16 vCPUs, summing to 2.2 min.", "r²SCAN+rVV10 relaxation (12 atoms, 36 k-points, spin-polarised, 5 steps): 7 s on 16 vCPUs (AMD EPYC).", "r²SCAN+rVV10 single point with band energies, 2 runs (12 atoms, 192 k-points, spin-polarised): 15 s (bands at 45 k-points) and 33 s (bands at 87 k-points) on 16 vCPUs.", "Together these used 61 vCPU-minutes."]}}